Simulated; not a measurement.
{"formula": "Ti2Nb4C3Sb3", "space_group": "C2/c", "property": "electric field gradients and quadrupole couplings", "method": {"name": "r²SCAN", "program": "dft", "known_error": "In our tests on 74 crystals, 83 quadrupole couplings of various elements lay typically 10% from the measured ones, and within 25% four times in five, though small ones can be far off."}, "notes": ["The gradients are for atoms at rest. Vzz is the tensor's principal value of largest size. A coupling is the size of eQVzz/h, for the isotope's tabulated quadrupole moment Q (Stone, IAEA, INDC(NDS)-0833, 2021). A site's number counts its element's sites in the structure's order.", "Spin–orbit coupling is left out, which can move the gradients at and beside Sb. In our tests it moved some heavy elements' by next to nothing, and Bi's in Bi₂Se₃ by over half."], "caution": "Some of these results are doubtful; see the notes after them.", "structure": {"cell": {"a": 10.047, "b": 5.814, "c": 13.291, "beta": 104.57}, "sites": [["Ti", "8f", 0.0555, 0.0834, 0.9167], ["Nb", "8f", 0.111, 0.4169, 0.0828], ["Nb", "8f", 0.2223, 0.4165, 0.4173], ["C", "4c", 0.25, 0.25, 0], ["C", "8f", 0.0807, 0.242, 0.5], ["Sb", "4e", 0, 0.59, 0.25], ["Sb", "8f", 0.1634, 0.0807, 0.2496]], "relaxed_in": "r²SCAN", "starting_structure": "a calculated one from the Open Quantum Materials Database"}, "values": {"sites": {"Ti": {"Vzz_1e21_V_per_m2": 0.96, "asymmetry": 0.06, "isotope": "49Ti", "quadrupole_coupling_size_MHz": 5.71, "highest_NQR_line_MHz": 1.22}, "Nb1": {"Vzz_1e21_V_per_m2": 2.48, "asymmetry": 0.07, "isotope": "93Nb", "quadrupole_coupling_size_MHz": 19.2, "highest_NQR_line_MHz": 3.2}, "Nb2": {"Vzz_1e21_V_per_m2": 2.52, "asymmetry": 0.17, "isotope": "93Nb", "quadrupole_coupling_size_MHz": 19.5, "highest_NQR_line_MHz": 3.24}, "C1": {"Vzz_1e21_V_per_m2": 0.39, "asymmetry": 0.3}, "C2": {"Vzz_1e21_V_per_m2": -0.22, "asymmetry": 0.82}, "Sb1": {"Vzz_1e21_V_per_m2": -18.8, "asymmetry": 0.01, "Vzz_axis": "at 42° to its shortest bond (to Ti)", "isotope": "121Sb", "quadrupole_coupling_size_MHz": 247, "highest_NQR_line_MHz": 74.1}, "Sb2": {"Vzz_1e21_V_per_m2": -18.3, "asymmetry": 0.04, "Vzz_axis": "at 41° to its shortest bond (to Ti)", "isotope": "121Sb", "quadrupole_coupling_size_MHz": 240, "highest_NQR_line_MHz": 72.1}}}, "ground_state": {"method": "r²SCAN", "program": "dft", "energy_above_hull_meV_per_atom": 30, "magnetic_order": "none"}, "notes_on_the_results": {"notes": ["By Löwdin's projections, Sb1's p orbital along the axis of Vzz holds 1.31 electrons, and the two across it 1.12 each on average; Sb2's p orbital along the axis of Vzz holds 1.31 electrons, and the two across it 1.12 each on average. These counts move charge from anions to cations, so they compare only between sites with like neighbours, and to about 0.03 electron. In our tests an imbalance of under 0.2 electron followed the gradient poorly.", "At Ti, Nb1, Nb2, C1 and C2, a coarser mesh of k-points may change the gradient by up to a quarter, or by 0.04 × 10²¹ V/m² where it is small.", "Where the asymmetry is near 1, Vzz's sign and axis say little."]}, "run_times": {"this_property": ["r²SCAN single point with electric field gradients, 2 runs (24 atoms): 28 s (300 k-points) and 77 s (540 k-points) on 16 vCPUs (Intel Xeon).", "r²SCAN single point (24 atoms, 300 k-points): 85 s on 16 vCPUs (Intel Xeon).", "Together these used 51 vCPU-minutes."]}}